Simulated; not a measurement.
{"formula": "Ca3La2Ag4", "space_group": "P-3m1", "property": "plasma frequency and Fermi velocity", "method": {"name": "r²SCAN", "program": "The DFT code and BoltzTraP2 26.3.1", "known_error": "In our tests on 28 metals, its plasma frequencies missed the measured ones by 13% in the median and were mostly too high, most of all in the magnets Fe and FeSn, at 1.7 and 2.6 times the measured."}, "notes": ["BoltzTraP2 interpolated the bands from 700 irreducible k-points. The sums over the Fermi surface are at 300 K, without spin–orbit coupling. The plasma frequency is Drude's, unscreened. All electrons are taken to have one mean free path λ, which isn't calculated. Correlations that make electrons heavier are left out.", "These are the figures of the magnetic order that is given, and can change much with that order."], "caution": "The crystal's structure or ground state is in some doubt; see the notes after the results.", "structure": {"cell": {"a": 5.279, "c": 10.379}, "sites": [["Ca", "1a", 0, 0, 0], ["Ca", "2d", "1/3", "2/3", 0.4096], ["La", "2d", "1/3", "2/3", 0.7938], ["Ag", "2c", 0, 0, 0.3598], ["Ag", "2d", "1/3", "2/3", 0.0948]], "relaxed_in": "r²SCAN", "starting_structure": "a calculated one from the Alexandria database"}, "values": {"plasma_frequency_eV": 2.94, "rms_fermi_velocity_1e5_m_per_s": 3.59, "resistivity_times_mean_free_path_1e-16_ohm_m2": 22.1, "lowest_plasma_frequency_eV": 2.75, "highest_plasma_frequency_eV": 3.04, "resistivity_times_mean_free_path_along_best_axis_1e-16_ohm_m2": 21.0, "resistivity_times_mean_free_path_along_worst_axis_1e-16_ohm_m2": 24.8, "spin_polarisation_of_current_percent": -16}, "ground_state": {"method": "r²SCAN", "program": "dft", "energy_above_hull_meV_per_atom": 77, "magnetic_order": "ferromagnetic", "kind_of_order_is_decided_in_this_method": false}, "notes_on_the_results": {"notes": ["The plasma frequency is 3.04 eV in the ab plane and 2.75 along c, with a root mean square of 2.94.", "The resistivity times λ is 21.0 × 10⁻¹⁶ Ω m² in the ab plane and 24.8 along c, with a harmonic mean of 22.1.", "The mean plasma frequency is 1.91 eV for the majority spin and 2.24 eV for the minority spin, which add in squares. In these sums the two spins have 0.40 and 0.32 states per eV and atom, with root-mean-square velocities of 3.13 and 4.08 × 10⁵ m/s. With one relaxation time, the current's spin polarisation is 16%, in favour of the minority spin.", "The remaining notes are on the crystal's structure and ground state.", "The magnetic order is undecided, since a rougher run with opposed spins, which are slight within the atomic spheres, ended near or below parallel spins and wasn't followed up. DFT often gives a metal weak moments that the real one lacks, so this one's may not be real."]}, "run_times": {"this_property": ["r²SCAN single point with band energies, 8 runs (9 atoms, 450 k-points, spin-polarised): from 17 s (bands at 44 k-points) to 46 s (bands at 350 k-points) on 16 vCPUs (AMD EPYC), summing to 4.8 min.", "BoltzTraP2, band interpolation and Boltzmann transport, 4 runs (9 atoms, 11 bands): from 3 s (44 irreducible k-points) to 9 s (700 irreducible k-points) on 4 vCPUs (Intel Xeon), summing to 20 s.", "Together these used 78 vCPU-minutes."]}}